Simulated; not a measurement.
{"what": "Modifying a surface, as before an etch: added HF, on a rearranged form of amorphous Al₂O₃ with OH", "coverage": "6 HF molecules in the cell, which is 5.4 per nm²", "series": "The coverage changes, through 1, 2, 4, 6 and 8 in the cell.", "method": "Plane-wave PAW DFT in our DFT code, with a smooth cutoff centred on 570 eV, a Γ-centred 2×2 mesh, a dipole correction, and Gaussian smearing of 0.02 eV, extrapolated to zero. Slabs and gases were relaxed in r²SCAN+rVV10. RPBE, rev-vdW-DF2 and HSE06 are single points on the r²SCAN+rVV10 structures and lattice, and of those only rev-vdW-DF2 has dispersion. The cell keeps the untreated lattice, so a modified layer can be strained. Energies have no zero-point, thermal or spin–orbit terms, and none is a barrier. Each slab's energy had a search for lower electronic states, spin-polarised ones included (a lighter one in HSE06). Each gas is the lowest of a few shapes, in each functional's own lowest spin, which needn't be the measured ground state.", "starting_surface": "Al₃₆H₁₄O₆₁, over 110.9 Å². The slab was cut from a glass that the learned potential PET-MAD-S 1.6 quenched from the melt, and that r²SCAN+rVV10 relaxed to zero stress. Its lower part is held, and carries three split water molecules. That potential placed the water, and annealed the slab, and r²SCAN+rVV10 then chose among several forms. This is one patch of 1.1 nm² of one glass, whose sites differ from each other and from other patches'. All that, and any count in its name, describes the surface as it was first made. A further search with nothing added, on learned potentials and then in DFT, found a rearranged form, which is the start here. Its energy against the first, in eV a cell, is -0.96 in r²SCAN+rVV10, -0.97 in RPBE and -1.06 in rev-vdW-DF2. Back bonds broken: 7 Al–O. New ones: 8 Al–O. It has 2 fewer OH and 1 more H₂O. Some H has gone into the slab, down to 3.5 Å under the first form's top cation. Atoms other than H, N, O, S and halogens that lie over 1.2 Å from the first places that they best match: 1 Al (up to 1.3 Å). A real surface needn't have this form.", "search": "Basin hopping with short anneals, on the learned potentials PET-MAD-XS and PET-MAD-S (1.6), which have no spin, tried 8,136 structures, with the added atoms on the surface, in its bonds and beneath it. From the lowest, 400 more were tried on another learned potential. The lowest from a search that began on the surface as it was first made was a start and a candidate too. The lowest structures at a neighbouring coverage (after a further search) and with other added elements were also tried here, first on a learned potential. The surface's own atoms could move, but none was added or lost. A structure didn't count if a molecule had come off (but for a hydride that hydrogen bonds hold), if two like added atoms had bonded, if one lay among the held atoms, or if it stood over 6 Å above the starting top. DFT calculated 21 of them and relaxed 16, with PET-MAD-S choosing the optimiser's steps. The lowest in this cell needn't be the real surface's form, nor one that it can reach.", "known_errors": "This surface's values haven't been checked against measurements. On elemental metals, r²SCAN+rVV10 overbound 14 measured adatoms by a mean 12% of their bonds (0.41 eV), and RPBE erred by 5%. Against nine measured enthalpies of reactions among main-group gases, the bare electronic energies were off by a mean 2% (0.16 eV) in r²SCAN+rVV10, 8% in RPBE, 5% in rev-vdW-DF2 and 2% in HSE06. Against four of tungsten's fluorides, which also lack spin–orbit coupling, r²SCAN+rVV10 overbound by a mean 7% (0.9 eV). Removal energies haven't been checked against measurements, and aren't etch rates. They can jump by several eV between coverages, with how well the hole heals. Of about 1,600 whose remaining atoms another calculation also reached, a fifth were over 10% lower with the rest in its lowest known form. RPBE's removal energies can be far below the others'. In one test each on Si, TiN and HfO₂, relaxing the slabs in RPBE at its own volume raised them by 1, 5 and 19% (up to 0.65 eV), which closed under a fifth of that difference. A second search, twice as hard and from another seed, ended over 0.05 eV a cell above or below the first in 3 of 78 plain overlayers, and in 33 of 76 rebuilt layers. Those 33 differed by a median 3% of the mean reaction energy (0.04 eV), and four by over 10%. On the same structures and one k-point, VASP differed from our DFT code by a mean 0.7% in both 173 reaction energies (0.01 eV) and 100 removal energies (0.03 eV). Lower structures can still have been missed. A rebuilt layer's shift of levels depends on the structure that its search ended in, which all the methods share. In 76 such layers a second search moved it by a mean 22% (0.24 eV) in r²SCAN+rVV10, and by up to 2 eV, with a change of sign. It moved 78 plain overlayers' shifts by a mean 4%, and seven of those by 0.05 to 0.5 eV.", "lowest_structure_in_r²SCAN+rVV10": "Back bonds broken in the cell: 8 (1 of them to the starting surface's bridging OH, NHₓ or F). Added atoms that lie beneath a neighbour, other than H on N, O or a halogen: 0. Atoms other than H, N, O, S and halogens that lie over 1.2 Å from the starting places that they best match: 2 Al (up to 2.7 Å). Still whole: 0 of the 6 HF. New bonds among the surface's own atoms: 8 Al–O. These changes count from the rearranged start. Of the back bonds of the surface as it was first made it breaks fewer (5), so some may only undo that rearrangement. New bonds to the starting surface's terminal groups aren't counted, though those can take part. Formed, and still on the surface: 2 H₂O (1 bonded to an atom of the surface).", "reaction_energies_eV (negative is downhill)": [{"reaction": "HF(g) → HF(surface, split or whole)", "mean_from_the_starting_surface": {"r²SCAN+rVV10": -1.46, "RPBE": -0.74, "rev-vdW-DF2": -1.22, "HSE06": -1.2}, "methods_on_its_sign": "they agree", "mean_from_4_to_6_in_the_cell": {"r²SCAN+rVV10": -1.26, "RPBE": -0.13, "rev-vdW-DF2": -0.91, "HSE06": -0.9}}], "taking_off_an_atom": {"about": "The energy to take one atom of the surface into the gas, alone or with ligands from within 5 Å. PET-MAD-S ranked up to 12 unlike atoms that have enough within that reach, mostly with only their own and the nearest others, and DFT relaxed what the easiest of those left behind. That had no further search, so each value is an upper bound on its reaction's energy in this cell. A lone atom was taken from a modified site. Bonds and moves are net changes, since a like atom can drop into the hole. Only these products were tried.", "from_this_surface": [{"leaves_as": "AlF₃(g)", "its_unpaired_electrons_in_r²SCAN+rVV10": 0, "energy_eV": {"r²SCAN+rVV10": 3.75, "RPBE": 2.4, "rev-vdW-DF2": 3.28, "HSE06": 3.18}, "methods_on_the_sign": "they agree", "bonds_cut": {"Al–O": 2, "Al–F": 1}, "net_bonds_gained_by_the_rest": {"Al–O": 1}, "its_ligands": "It had 3 of its 3 ligands already.", "atoms_tried": 8, "largest_move_of_the_rest_Å": 1.39}, {"leaves_as": "H₂O(g)", "its_unpaired_electrons_in_r²SCAN+rVV10": 0, "energy_eV": {"r²SCAN+rVV10": 1.02, "RPBE": 0.58, "rev-vdW-DF2": 0.96, "HSE06": 0.79}, "methods_on_the_sign": "they agree", "its_ligands": "It had 2 of its 2 ligands already.", "atoms_tried": 12, "largest_move_of_the_rest_Å": 0.73}]}, "the_modified_layer": {"about": "All in r²SCAN+rVV10, as means over each group. For the surface's own atoms, two numbers are the values before and after the modification. Bonds are judged by distance. A back bond joins two of the starting surface's atoms, other than H and terminal groups, and counts as broken once it's 25% longer or another atom has gone into it. ICOHP (more negative for a stronger covalent bond, and not a bond energy) and the bond order ICOBI come from our DFT code's own, still provisional projection, and compare only between bonds of the same elements. Bader's charges are left out where their basins are in doubt. Löwdin's depend on the projection, and show only trends.", "added_atoms": [{"atoms": "4 F, bonded to 1 Al", "height_over_those_Å": 1.37, "Bader_charge_e": -0.87, "Löwdin_charge_e": -0.55, "F–Al": {"length_Å": 1.764, "range_Å": [1.7, 1.82], "ICOHP_eV": -6.33, "ICOBI": 0.47}}, {"atoms": "2 F, bonded to 2 Al", "height_over_those_Å": 0.37, "Bader_charge_e": -0.91, "Löwdin_charge_e": -0.47, "F–Al": {"length_Å": 1.848, "range_Å": [1.79, 1.95], "ICOHP_eV": -4.65, "ICOBI": 0.33}}, {"atoms": "6 H, bonded to 1 O", "height_over_those_Å": 0.61, "Bader_charge_e": 0.64, "Löwdin_charge_e": 0.41, "H–O": {"length_Å": 0.983, "range_Å": [0.96, 1.02], "ICOHP_eV": -9.13, "ICOBI": 0.73}}], "lowest_and_highest_added_atom_over_the_starting_top_Å": [-3.39, 0.41], "mean_distance_to_the_nearest_like_added_atom_Å": {"H": 2.36, "F": 2.82}, "the_surface's_atoms": [{"atoms": "3 Al, bonded to 1 F of the added atoms", "rise_Å": 0.05, "Bader_charge_e": [2.59, 2.61], "change_of_Löwdin_charge_e": 0.0, "back_bonds_an_atom": {"before": 4.7, "kept": 4.3, "broken": 0.3}, "kept_back_bonds": {"to": "O", "length_Å": [1.873, 1.884], "ICOHP_eV": [-5.23, -5.04], "ICOBI": [0.486, 0.428]}}, {"atoms": "1 Al, bonded to 2 F of the added atoms", "rise_Å": 0.13, "Bader_charge_e": [2.58, 2.62], "change_of_Löwdin_charge_e": -0.01, "back_bonds_an_atom": {"before": 4.0, "kept": 4.0}, "kept_back_bonds": {"to": "O", "length_Å": [1.79, 1.877], "ICOHP_eV": [-6.09, -5.07], "ICOBI": [0.584, 0.433]}}, {"atoms": "1 Al, bonded to 3 F of the added atoms", "rise_Å": 0.74, "Bader_charge_e": [2.58, 2.62], "change_of_Löwdin_charge_e": 0.09, "back_bonds_an_atom": {"before": 3.0, "kept": 1.0, "broken": 2.0, "new": {"O": 1.0}}, "kept_back_bonds": {"to": "O", "length_Å": [1.773, 1.874], "ICOHP_eV": [-5.8, -4.46], "ICOBI": [0.557, 0.389]}}, {"atoms": "6 O, bonded to 1 H of the added atoms", "rise_Å": -0.02, "Bader_charge_e": [-1.67, -1.47], "change_of_Löwdin_charge_e": 0.12, "back_bonds_an_atom": {"before": 2.3, "kept": 1.7, "broken": 0.7, "new": {"Al": 0.3}}, "kept_back_bonds": {"to": "Al", "length_Å": [1.833, 1.942], "ICOHP_eV": [-5.77, -4.44], "ICOBI": [0.551, 0.374]}}], "broken_back_bonds_in_the_cell": 8, "held_by_hydrogen_bonds_alone": {"H₂O": 1}}, "levels_eV": {"about": "The edges are the highest filled and lowest empty levels on the mesh, from the vacuum over the top face. The whole slab's are often states of its untreated back, so the upper half's take only levels with a third or more of their weight above about the starting slab's middle, and can jump by 1 eV or more as a level crosses that share. They are a thin slab's, which may be surface states, and aren't the bulk's ionisation energy or electron affinity.", "edges": {"r²SCAN+rVV10": {"before": {"whole_slab": [-5.89, -1.68], "upper_half": [-5.89, -1.68]}, "after": {"whole_slab": [-6.57, -1.97], "upper_half": [-6.57, -1.97]}}, "HSE06": {"before": {"whole_slab": [-6.72, -1.47], "upper_half": [-6.72, -1.47]}, "after": {"whole_slab": [-7.43, -1.79], "upper_half": [-7.43, -1.79]}}}, "rise_of_the_vacuum_level_over_the_held_atoms'_potential": {"r²SCAN+rVV10": 0.48, "RPBE": 0.49, "rev-vdW-DF2": 0.46, "HSE06": 0.52}}, "other_structures": {"others_that_r²SCAN+rVV10_relaxed_to_within_0.01_to_0.2_eV_a_cell": 4, "some_with_other_sites_or_bonds (which needn't be the next lowest)": [{"r²SCAN+rVV10_energy_above_this_one_eV_a_cell": 0.39, "added_atoms": "6 H bonded to 1 O; 4 F bonded to 2 Al; 2 F bonded to 1 Al. Broken bonds of the surface's own: 4."}]}, "structure": {"about": "Relaxed in r²SCAN+rVV10, in Cartesian Å, and without its 51 deepest atoms.", "cell": [[10.363, 0.0, 0.0], [-0.074, 10.699, 0.0], [0.0, 0.0, 31.0]], "added": ["F 7.46 3.53 14.09", "F 4.86 3.80 13.52", "H 3.29 3.14 13.43", "F 6.93 5.68 12.93", "F 4.72 10.58 12.36", "H 6.37 1.58 12.27", "H 2.45 3.40 11.68", "F 1.15 1.06 11.55", "H 9.10 0.19 11.54", "H 2.35 0.10 11.15", "F 4.64 8.69 10.48", "H 0.64 9.60 10.30"], "others": ["H 8.71 2.74 13.55", "O 2.38 2.94 13.13", "H 3.64 7.83 13.06", "H 2.33 1.98 13.00", "H 10.19 2.46 12.99", "O 9.26 2.20 12.92", "Al 6.39 3.97 12.80", "H 3.82 9.38 12.72", "O 3.20 8.59 12.65", "H 9.60 6.56 12.48", "H 0.83 8.23 12.00", "O 6.79 2.38 11.91", "O 9.05 7.04 11.85", "O 8.45 4.29 11.35", "Al 7.73 5.90 11.28", "Al 8.51 2.49 11.13", "O 1.02 8.19 11.06", "O 5.76 4.54 11.04", "O 3.42 6.51 10.91", "O 6.48 7.07 10.80", "O 8.85 0.69 10.75", "O 2.62 3.70 10.72", "Al 2.89 8.31 10.71", "O 2.89 10.23 10.63", "O 0.54 5.62 10.62", "H 7.26 10.70 10.56", "Al 4.74 10.63 10.56", "O 6.49 10.09 10.54", "O 4.70 1.74 10.49", "Al 5.09 6.07 10.35", "O 10.11 2.86 10.28", "Al 2.20 5.36 10.28", "Al 9.91 7.25 10.16", "Al 5.81 3.08 9.98", "Al 9.71 4.51 9.88", "Al 0.49 1.34 9.88", "Al 6.90 8.48 9.84", "O 8.67 8.65 9.76", "Al 3.36 2.50 9.61", "O 0.48 10.22 9.56", "O 8.58 5.97 9.54", "O 7.44 2.65 9.42", "O 2.12 1.46 9.07", "O 2.56 8.50 8.91", "O 4.50 3.49 8.74", "Al 9.15 10.04 8.74", "O 5.21 5.92 8.65", "Al 2.58 10.35 8.64", "O 4.45 10.55 8.61", "O 2.45 5.60 8.56", "O 0.13 7.15 8.47", "O 9.76 1.21 8.27", "O 7.56 0.07 8.21", "O 6.27 8.38 8.16", "Al 1.83 7.19 8.03", "Al 8.05 1.77 8.02", "O 10.03 4.50 7.98", "Al 8.97 6.02 7.74", "Al 5.92 10.09 7.69", "Al 4.01 4.95 7.60"]}, "run_times": ["r²SCAN+rVV10 relaxation of the starting surface in our DFT code, with other functionals' single points, 2 runs (111 atoms): 386 to 789 s each on 16 vCPUs (AMD EPYC, Intel Xeon).", "r²SCAN+rVV10 relaxations of a gas in our DFT code, with other functionals' single points, 3 runs (2 to 4 atoms): 85 to 1,851 s each on 8 vCPUs (AMD EPYC).", "r²SCAN+rVV10 relaxations with the treatment undone, in our DFT code (111 atoms): 96 s on 16 vCPUs (AMD EPYC).", "HSE06 single points in our DFT code, from r²SCAN+rVV10's states, 2 runs (111 to 123 atoms): 566 to 2,563 s each on 32 vCPUs (AMD EPYC 9755, Intel Xeon).", "basin hopping on the learned potentials PET-MAD-XS and PET-MAD-S (1.6), 3 runs (123 atoms): 2,986 to 3,756 s each on 16 vCPUs (AMD EPYC).", "random changes to structures, with no calculation, 2 runs: 9 to 10 s each on 4 vCPUs (AMD EPYC).", "relaxations with a learned potential, and not DFT, 4 runs (123 atoms): 3 to 38 s each on one shared H100.", "r²SCAN+rVV10 relaxations of a coverage's candidates in our DFT code, with other functionals' single points (123 atoms): 1,917 s on 16 vCPUs (AMD EPYC).", "r²SCAN+rVV10 relaxations of the surfaces that products leave behind, in our DFT code, with other functionals' single points (119 atoms): 1,530 s on 16 vCPUs (AMD EPYC 9755)."]}